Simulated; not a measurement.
{"formula": "In2Se", "space_group": "I4_1/amd", "property": "optical response and colour of a metal", "method": {"name": "r²SCAN+rVV10", "program": "dft", "known_error": "In our tests on 21 metals, its reflectance near 633 nm missed the measured one by 4 percentage points in the median, but by 19 to 28 in copper, TiN and AuAl₂, and in an earlier test by 38 in VN."}, "notes": ["The spectrum is that of independent particles, without local fields or spin–orbit coupling. The free electrons' damping isn't calculated, but taken as 0.1 eV. The transitions between bands are smeared by 0.1 eV, and their lifetimes, which would smooth peaks and dips, are left out.", "A reflectance is a flat surface's at normal incidence, and the colour is that of its mirror reflection in daylight. They and ε are means over polarisations. The film is free-standing and has that mean ε, and the sunlight is AM1.5G. The sphere is far smaller than the wavelength, and a value for a range is a mean over photon energy. The dip is the lowest clear local minimum from 390 to 750 nm, and its place is only rough.", "The lowest plasmon is taken as the first energy at which ε₁ rises through zero with an ε₂ under 2, or under 5 if that zero is sharp. The strongest peak of energy loss can lie far higher. Over 8 eV ε₁ often grazes zero, so the plasmon can be many eV wide, and another zero could have counted. Its energy hasn't been tested against measurement."], "caution": "The crystal's structure or ground state is in some doubt; see the notes after the results.", "structure": {"origin_choice": 2, "cell": {"a": 5.745, "c": 8.971}, "sites": [["In", "8e", 0, 0.25, 0.1969], ["Se", "4a", 0, 0.75, 0.125]], "relaxed_in": "r²SCAN+rVV10", "starting_structure": "a calculated one from the Alexandria database"}, "values": {"unscreened_plasma_energy_of_free_electrons_eV": 2.97, "least_unscreened_plasma_energy_over_polarisations_eV": 2.86, "polarisation_of_plasmon_and_onset": "along c", "lowest_plasmon_eV": 13.53, "interband_onset_eV": null, "reflectance_percent": {"450 nm": 56, "550 nm": 50, "633 nm": 53, "650 nm": 53}, "permittivity_at_633_nm": {"ε1": 7.4, "ε2": 24}, "dip_in_reflectance": {"wavelength_nm": 540, "reflectance_percent": 50}, "interband_ε2": {"0.5 eV": 31, "0.75 eV": 20, "1 eV": 17, "1.25 eV": 20, "1.5 eV": 26, "2 eV": 23, "3 eV": 26, "5 eV": 5.8}, "colour_CIELAB": {"L*": 77, "a*": 3, "b*": -4, "C*": 5}, "sunlight_absorbed_by_an_opaque_piece_percent": 47, "daylight_through_a_10_nm_film_percent": 19, "width_of_hyperbolic_range_eV": 0.0, "absorption_of_a_small_sphere_in_water_um2_per_um3": {"400 to 700 nm": 9.7, "700 to 1350 nm": 3.7}, "mean_interband_ε2_from_800_to_2500_nm": 21}, "ground_state": {"method": "r²SCAN+rVV10", "program": "dft", "energy_above_hull_meV_per_atom": 59, "magnetic_order": "none"}, "notes_on_the_results": {"notes": ["The free electrons' plasma energy is 2.97 eV (2.9 across c and 3.2 along c). The plasmon is given for light polarised along c, where the crystal conducts best. That polarisation's ε₁ first rises through zero at 0.65 eV, but with an ε₂ of 15 that is too damped to count as a plasmon. The lowest zero that is sharp, or has little loss, is the plasmon at 13.53 eV.", "Up to 8 eV, the mean ε₂ of the transitions between bands has local peaks of 28 at 1.6 eV and 26 at 2.9 eV. For light polarised along c, the ε₂ of the transitions between bands is already over 1 at 0.3 eV, the lowest energy that is looked at, so no onset is given. A clear window, in which it stays under 1 just above the plasmon, is looked for only where the plasmon lies under 5 eV.", "At 633 nm, depending on the polarisation, it reflects 51% across c and 56% along c, a contrast of 5 points.", "The absorption of a small sphere of it in water has no strong, clear peak between 0.5 and 5 eV, but rises to 78 μm² per μm³ by 5 eV. The sphere's plasmon needs ε₁ near −3.5 and a small ε₂.", "From 2.64 eV to 2.99 eV, ε₁ is negative for one polarisation and positive for another. But to count as hyperbolic it has to be larger in size than ε₂ in both, and no such range is 0.05 eV wide. Within that stretch it comes nearest at 2.87 eV, where ε is 3.5 + 25i across c and −3.8 + 27i along c.", "The remaining notes are on the crystal's structure and ground state.", "The crystal's relaxation moved far from the starting structure.", "The crystal's relaxation began in space group Pnma with 12 atoms in the primitive cell, and ended within 0.03 Å of the higher symmetry of space group I4_1/amd.", "Another structure of this formula, one from Alexandria in space group P-3m1, lies 10 meV per atom below the crystal."]}, "run_times": {"this_property": ["r²SCAN+rVV10 single point with independent-particle optics (6 atoms, 432 k-points, 86 bands, k·p interpolation between the k-points): 70 s on 4 vCPUs (Intel Xeon)."]}}